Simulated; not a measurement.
{"formula": "Ca3InP3", "space_group": "Pnma", "property": "point defect", "of": {"defect": "Ca vacancy", "site": ["Ca", "4c", 0.2698, 0.25, 0.2896]}, "method": {"name": "HSE06 supercell at one k-point, with the atoms held where r²SCAN left them after a search in PBEsol, and corrected for its size", "program": "VASP 6.6.1, with our DFT code for the band gap and the permittivities, and pydefect 0.10.1 for the correction", "known_error": "This sort of defect wasn't checked systematically, but donors' levels deeper than 0.1 eV were 0.3 eV from measured ones on average, and anion vacancies' 0.5 eV; it binds localised holes less deeply than our study in r²SCAN, by up to 2 eV in the widest gaps."}, "notes": ["The remaining notes are on the crystal's structure and ground state.", "The gap in r²SCAN is typically 20 to 30% too narrow, by our tests."], "caution": "Some of these results are doubtful; see the notes after them.", "values": {"host_band_gap_eV": 1.68, "stable_charges": [2, 0, -2], "further_charges_may_be_stable": true, "transition_levels": [{"charges": "+2/0", "above_valence_band_eV": 0.27, "below_conduction_band_eV": 1.41}, {"charges": "0/-2", "above_valence_band_eV": 0.38, "below_conduction_band_eV": 1.3}]}, "structure": {"cell": {"a": 12.064, "b": 4.145, "c": 13.512}, "sites": [["Ca", "4c", 0.0665, 0.25, 0.1016], ["Ca", "4c", 0.2698, 0.25, 0.2896], ["Ca", "4c", 0.3471, 0.25, 0.0053], ["In", "4c", 0.0508, 0.25, 0.7], ["P", "4c", 0.0511, 0.25, 0.367], ["P", "4c", 0.1028, 0.25, 0.8865], ["P", "4c", 0.2526, 0.25, 0.6287]], "relaxed_in": "r²SCAN", "starting_structure": "a calculated one from the Materials Project"}, "ground_state": {"method": "r²SCAN", "program": "our DFT code", "energy_above_hull_meV_per_atom": 0, "magnetic_order": "none"}, "notes_on_the_results": {"notes": ["Charges from +2 to −2 were calculated, in a supercell of 84 atoms whose images lie 12.1 Å apart. There, at one mean-value k-point, away from Γ, VASP relaxed 30 defect structures with PBEsol, and then, with r²SCAN, the best at each charge that the defect held. A relaxation stops, often at its first step in the second functional, once it is predicted to gain under 4 meV more in the first or 8 meV in the second, and that gain is counted. One that runs out of steps may have up to 50 meV left. The size correction (after Kumagai and Oba) uses a static permittivity of 16 to 22 by axis. Of three sites it is on the one that is lowest at a charge of −2, by 0.03 and 0.33 eV in PBEsol. Its other charges were started only there, and on another site its levels may differ.", "VASP then ran HSE06 on five of the defect's structures and on the perfect cell, with the atoms held. Those are the states that were stable in r²SCAN or might become so, and the hybrid hasn't tested any other charge. The valence-band top is the perfect cell's highest level, moved by r²SCAN's step from its k-point to the true top, and the gap of 1.7 eV is HSE06's by our DFT code.", "As the Fermi level rises through the gap, the defect's charge goes from +2 to 0, then −2. (+2/0) lies 0.27 eV above the valence-band top and 1.41 eV below the conduction-band bottom. It takes more than one electron at once, and there the charge +1 lies at most 0.27 eV higher (which is what a free hole adds to the charge of 0), so the size of any negative U isn't known. (0/−2) lies 0.38 eV above the valence-band top and 1.30 eV below the conduction-band bottom. It takes more than one electron at once, but there the charge −1 lies 0.04 eV higher, so near that a negative U isn't shown.", "Counting from the valence-band top, the study from r²SCAN's energies, in the same gap, has (+2/−1) at 0.19 eV; (−1/−2) at 0.47 eV. That study's energy at a charge of −1 isn't plain r²SCAN's, whose self-interaction tends to spread a carrier. The trapped hole's energy is taken from its orbital, as calculated in the same structure without that carrier.", "At a charge of −2, its 5 nearest P (at first 2.84 to 3.02 Å away) move by up to 0.1 Å outwards and 0.1 Å inwards, and its 2 nearest In (at first 3.23 Å away) move about 0.3 Å inwards. At a charge of 0, its 5 nearest P (at first 2.84 to 3.02 Å away) move by up to 0.2 Å outwards and 0.7 Å inwards, and its 2 nearest In (at first 3.23 Å away) move about 0.4 Å inwards, and two P have formed a bond of 2.32 Å. At a charge of +2, one P atom nearby moves 3.4 Å, into the empty site, and then has 3 P at 2.27 to 2.31 Å.", "With self-interaction taken out, the study in r²SCAN traps a hole 0.47 eV from the valence-band top, at a charge of −1. Methods can differ by half an eV or more on such a carrier, even on one structure.", "At a charge of 0 or above, the vacancy's holes can bond the anions around it in many ways. So further starting structures brought those anions together, or moved one towards the empty site. The most promising new structures, if any, were also relaxed in r²SCAN, and count where it finds them clearly lower. A still lower one isn't ruled out. That near the valence-band top, and at so high a charge, (+2/0) may not lie in the gap at all, given the error of the correction for the cell's size.", "At a charge of +2 it has in effect become P on Ca's site beside a vacancy of P. No barrier to that change was calculated, so a plain vacancy may persist, with other levels. Only the nearest neighbours are listed, so longer bonds may be left out.", "The study in r²SCAN has these doubts, which the hybrid hasn't tested. With the Fermi level at the valence-band top, In on Ca's site and a distant vacancy of In together cost 0.6 eV less, so there this vacancy may turn into such a pair."]}, "run_times": {"this_property": ["Our DFT code, r²SCAN single point (28 atoms, 20 k-points): 23 s on 4 vCPUs (Intel Xeon 6975P-C).", "Our DFT code, HSE06 single point with band energies (28 atoms, 12 k-points, bands at 1 k-point): 2.0 min on 32 vCPUs (Intel Xeon).", "Our DFT code, r²SCAN single point with band energies (28 atoms, 32 k-points, bands at 4 k-points): 13 s on 16 vCPUs (Intel Xeon).", "Our DFT code, r²SCAN DFPT Γ-point phonons, permittivity and Born charges with their ground state (28 atoms, 40 k-points, 176-point k-mesh for the density and further k-points of its own for the field's response): 7.5 min on 16 vCPUs (AMD EPYC).", "pydefect, finite-size charge corrections, 37 runs: 2 to 3 s each on 4 vCPUs (AMD EPYC), summing to 90 s.", "Its runs, timed or not, include those on the perfect crystal, and the semilocal search for the defect's structures."]}}